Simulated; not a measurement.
{"formula": "La6Ag3Au", "space_group": "P2_1/m", "property": "relaxed structure and formation energy", "method": {"name": "r²SCAN", "program": "dft", "known_error": "On alloys and other crystals with few anions or none in our tests, it missed measured formation enthalpies by 0.05 eV per atom and volumes by 1.5% on average. Its competing phases and elements may have used any of our builds. Put on one zero, their energies agreed within 0.13 meV per atom in nine of ten, but about one magnetic run in fifty ended in another state."}, "notes": ["DFT took every step of the relaxation. No distortion of lower symmetry was looked for, except any that an order of spins or orbitals brings, so the crystal may be unstable against one.", "The values with spin–orbit coupling rest on a further run, with no atom moved. All the others leave it out.", "The hull is built from a list of measured and predicted phases of these elements, in the same method. Most of those were relaxed by a learned potential and then loosely by DFT, which in a few left the potential's cell as it was.", "In our tests the cohesive energies of 22 transition metals missed by 0.4 eV per atom on average, and a compound carries its elements' errors in proportion.", "The states at the Fermi level are averaged over about 0.1 eV.", "A label such as La1 counts that element's sites, in the structure's order.", "The formation energy is relative to double hcp La, fcc Ag and fcc Au.", "Our list of phases has no other structure of this formula, so none was compared."], "caution": "Some of these results are doubtful; see the notes after them.", "structure": {"cell": {"a": 9.621, "b": 5.147, "c": 12.53, "beta": 106.17}, "sites": [["La", "2e", 0.0352, 0.25, 0.1056], ["La", "2e", 0.1526, 0.25, 0.7275], ["La", "2e", 0.3962, 0.25, 0.3732], ["La", "2e", 0.6261, 0.25, 0.142], ["La", "2e", 0.6255, 0.25, 0.8686], ["La", "2e", 0.8004, 0.25, 0.4786], ["Ag", "2e", 0.0528, 0.25, 0.3577], ["Ag", "2e", 0.2817, 0.25, 0.9822], ["Ag", "2e", 0.8363, 0.25, 0.731], ["Au", "2e", 0.4113, 0.25, 0.6292]], "relaxed_in": "r²SCAN", "before_relaxation": {"source": "a calculated one from the Alexandria database", "space_group": "P2_1/m", "cell": {"a": 9.662, "b": 5.149, "c": 12.637, "beta": 107.46}, "sites": [["La", "2e", 0.0315, 0.25, 0.1081], ["La", "2e", 0.1547, 0.25, 0.727], ["La", "2e", 0.3955, 0.25, 0.3719], ["La", "2e", 0.6239, 0.25, 0.1398], ["La", "2e", 0.628, 0.25, 0.868], ["La", "2e", 0.7998, 0.25, 0.4763], ["Ag", "2e", 0.0537, 0.25, 0.3608], ["Ag", "2e", 0.2732, 0.25, 0.9823], ["Ag", "2e", 0.835, 0.25, 0.7288], ["Au", "2e", 0.411, 0.25, 0.6277]]}}, "values": {"formation_energy_eV_per_atom": -0.324, "energy_above_hull_meV_per_atom": 27, "cohesive_energy_eV_per_atom": 3.89, "band_gap_eV": 0.0, "states_at_fermi_level_per_eV_per_atom": 0.88, "unenhanced_sommerfeld_coefficient_mJ_per_K2_per_mol_of_atoms": 2.07, "density_g_per_cm3": 7.55, "volume_Å3_per_atom": 29.8, "magnetic_order": "none", "formation_energy_with_spin_orbit_eV_per_atom": -0.333, "band_gap_with_spin_orbit_eV": 0.0, "states_at_fermi_level_with_spin_orbit_per_eV_per_atom": 0.88, "dimensions_of_bonding": 3, "is_polar": false, "nearest_neighbours_Å": {"La–Ag": 3.01, "La–Au": 3.07}, "neighbours": {"La1": "6 Ag (4 at 3.12 to 3.31 and 2 at 3.91 Å) and 9 La at 3.62 to 4.22 Å", "La2": "4 Ag (1 at 3.06, 1 at 3.09 and 2 at 3.24 Å), 1 Au at 3.07 Å and 5 La (2 at 3.45, 2 at 3.76 and 1 at 3.91 Å)", "La3": "3 Au (1 at 3.17 and 2 at 3.18 Å), 3 Ag (1 at 3.26 and 2 at 3.42 Å) and 9 La at 3.74 to 4.14 Å", "La4": "3 Ag (2 at 3.26 and 1 at 3.36 Å), 8 La (5 at 3.42 to 3.51 and 3 at 4.08 to 4.11 Å) and 2 Au at 3.94 Å", "La5": "3 Ag (1 at 3.01 and 2 at 3.16 Å), 1 Au at 3.13 Å and 5 La (1 at 3.42, 2 at 3.51 and 2 at 3.94 Å)", "La6": "4 Ag (1 at 3.09, 1 at 3.20 and 2 at 3.35 Å), 2 Au at 3.33 Å and 7 La at 3.74 to 4.08 Å", "Ag1 and Ag3": "2 Ag at 3.11 Å and 7 La at 3.01 to 3.42 Å", "Ag2": "10 La (7 at 3.09 to 3.36 and 3 at 3.91 to 3.95 Å)", "Au": "9 La (7 at 3.07 to 3.33 and 2 at 3.94 Å) and 1 Ag at 3.93 Å"}, "lowest_mixture_of_other_formulas": [{"formula": "LaAg", "space_group": "Pnma", "share_of_atoms": 0.4, "formation_energy_eV_per_atom": -0.268, "structure_is_by_analogy": true}, {"formula": "La2Ag", "space_group": "Pnma", "share_of_atoms": 0.3, "formation_energy_eV_per_atom": -0.181, "structure_is_by_analogy": true}, {"formula": "La2Au", "space_group": "Pnma", "share_of_atoms": 0.3, "formation_energy_eV_per_atom": -0.632, "structure_is_from": "the Materials Project"}], "energy_above_that_mixture_meV_per_atom": 27}, "notes_on_the_results": {"notes": ["Started from a learned potential's guess instead, DFT relaxes the crystal into another form, which isn't clearly lower.", "No lower state came from starting with parallel or opposed spins."]}, "run_times": {"relaxation_and_ground_state": ["The learned potential PET-MAD, first guess at the structure, which DFT may not use (20 atoms): 17 s on 4 vCPUs (AMD EPYC).", "r²SCAN single point, 2 runs (20 atoms, 18 k-points, spin-polarised): 2.5 to 3.1 min each on 4 vCPUs (Intel Xeon).", "r²SCAN single point, 33 runs (20 atoms): from 16 s (60 k-points, light settings) to 4.0 min (160 k-points, spin-polarised) on 16 vCPUs (Intel Xeon), summing to 40 min.", "r²SCAN relaxation, 5 runs (20 atoms): from 28 s (30 k-points, 5 steps) to 10 min (70 k-points, spin-polarised, 11 steps) on 16 vCPUs (Intel Xeon), summing to 23 min.", "r²SCAN single point with band energies (20 atoms, 80 k-points, bands at 136 k-points): 73 s on 16 vCPUs (Intel Xeon).", "r²SCAN single point with density of states (20 atoms, 36 k-points, 288-point k-mesh for the density of states): 53 s on 16 vCPUs (Intel Xeon).", "r²SCAN+SOC single point with density of states (20 atoms, 36 k-points, 288-point k-mesh for the density of states): 2.8 min on 16 vCPUs (Intel Xeon).", "Together these used 19 vCPU-hours."]}}